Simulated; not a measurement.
{"formula": "Rb2PaMoO6", "space_group": "I4/mmm", "property": "refractive index and optical absorption", "method": {"name": "r²SCAN by independent particles, moved to HSE06's gap, without excitons, local fields, phonons or spin–orbit coupling", "program": "dft", "known_error": "We have no test on magnets, and in our tests on 54 other crystals with direct gaps over 1.2 eV, it missed the refractive index measured below the gap by 3% on average."}, "notes": ["Spin–orbit coupling, which is left out, may change the gap and this spectrum.", "The onsets share the error of HSE06's gap. In our one test on a magnet of a 4d or 5d metal HSE06's gap was about 2 eV wider than the measured one, and in 44 magnetic insulators of 3d metals it missed by 0.7 eV on average.", "The remaining notes are on the crystal's structure and ground state.", "Few compounds of Pa have been made, so a missing competing phase is likelier than usual.", "r²SCAN can choose the wrong magnetic order, or give one to a crystal that really has none."], "caution": "Some of these results are doubtful; see the notes after them.", "structure": {"cell": {"a": 5.917, "c": 8.457}, "sites": [["Rb", "4d", 0, 0.5, 0.25], ["Pa", "2a", 0, 0, 0], ["Mo", "2b", 0, 0, 0.5], ["O", "4e", 0, 0, 0.2778], ["O", "8h", 0.2549, 0.2549, 0]], "relaxed_in": "r²SCAN", "starting_structure": "a calculated one from the Alexandria database"}, "values": {"refractive_index_at_long_wavelengths": 2.23, "electronic_permittivity": 4.97, "refractive_index_at_589_nm": 2.42, "refractive_index_at_589_nm_by_polarisation": {"across c": 2.48, "along c": 2.3}, "birefringence_at_long_wavelengths": 0.045, "birefringence_at_589_nm": 0.19, "abbe_number": null, "onset_of_direct_absorption_at_1_per_μm_eV": 2.05, "onset_above_band_gap_eV": 0.36, "onset_of_direct_absorption_at_10_per_μm_eV": 2.66, "direct_absorption_at_589_nm_per_μm": 2.4, "efficiency_of_an_ideal_solar_cell_0.5_μm_thick_by_direct_absorption_percent": 15.5}, "ground_state": {"method": "r²SCAN", "program": "dft", "energy_above_hull_meV_per_atom": 93, "magnetic_order": "antiferromagnetic"}, "notes_on_the_results": {"notes": ["Every transition is moved up by 1.21 eV, which makes the least direct gap 1.69 eV, as in HSE06. That is also its band gap.", "The transition across r²SCAN's least direct gap is forbidden or nearly so: its Kane energy 2|p|²/m is under 0.01 eV. No transition at that point up to 3.0 eV higher has a mean Kane energy of 1 eV.", "Direct absorption that is under 1 per μm, but can still matter in a thick piece, begins at the least direct gap of 1.69 eV.", "Some polarisation reaches 1 per μm at 2.03 eV, and at 2.93 eV all of them do, a spread of 0.91 eV. By axis, it is first reached at 2.04 eV across c and 2.93 eV along c. In between, the strongest absorption falls back to 0.83 per μm, at 2.27 eV.", "Up to 9 eV, the mean ε₂, smoothed by 0.1 eV, has peaks of 3.1 at 2.8 eV, 1.7 at 3.6 eV, 7.3 at 5.4 eV and 3.3 at 8.2 eV.", "Light of 589 nm lies above the direct gap, so the index there is the real part of a complex one, which we haven't tested and which can change fast with the wavelength. The mean index rises by 0.2449 from 656 to 486 nm, for an Abbe number of 5.8, which doesn't count, since the crystal absorbs at or near those wavelengths.", "Sunlight (AM1.5G) offers 22.8 mA/cm² above the band gap of 1.69 eV, of which a film 500 nm thick on a mirror, with no reflection at its front, absorbs 12.3. With only the radiative loss of a perfect absorber with that gap, a film's efficiency would be 15.5%. That is as uncertain as the absorption near the edge.", "The shift exceeds the gap that it corrects, so the strength of the absorption near the edge is uncertain. Where that absorption is strong, the index is uncertain too, even at long wavelengths. In a magnet one shift for all transitions is crude, and those within an ion's own shell, which colour many such crystals, are missing. With Pa, spin–orbit coupling could lower the edge by anything from almost nothing to about 1.2 eV, and no value from this spectrum is corrected for that. If p, d or f levels of Pa form a band edge, spin–orbit coupling mixes them, which can brighten a weak or forbidden transition, though not one that parity forbids, and can shrink the spread between polarisations. r²SCAN misplaces the f levels of Pa, so the transitions from or to them are unreliable.", "The order of its spins splits polarisations that the given structure makes alike, so the spread of the onsets is unsure, and the birefringence may owe something to that order.", "HSE06 can hold up moments and open a false gap in a compound of a 4d or 5d metal that is really a metal, as many ruthenates and molybdates are.", "The remaining notes are on the crystal's structure and ground state.", "Without a U, the gap in r²SCAN of a compound with moments on an open d shell can be several times too narrow."]}, "run_times": {"this_property": ["HSE06 single point with band energies (20 atoms, 32 k-points, bands at 4 k-points, spin-polarised): 2.3 min on 16 vCPUs (AMD EPYC).", "r²SCAN single point with independent-particle optics, 2 runs (20 atoms, 150 k-points, spin-polarised): 58 s (1 k-point for the optics, 58 empty bands) and 8.8 min (97 empty bands, k·p interpolation between the k-points) on 16 vCPUs (Intel Xeon).", "Together these used 3.2 vCPU-hours."]}}